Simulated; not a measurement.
{"formula": "Cs3AgCa2Cl9", "space_group": "P-3m1", "property": "electric field gradients and quadrupole couplings", "method": {"name": "r²SCAN+rVV10", "program": "dft", "known_error": "In our tests on 74 crystals, none a known magnet or with a U, 83 quadrupole couplings lay typically 10% from the measured ones, but small ones can be far off, and in four salts with nearly degenerate d orbitals Fe's Mössbauer splittings were mostly 1.6 to 3 times too large."}, "notes": ["The gradients are for atoms at rest. Vzz is the tensor's principal value of largest size. A coupling is the size of eQVzz/h, for the isotope's tabulated quadrupole moment Q (Stone, IAEA, INDC(NDS)-0833, 2021). A site's number counts its element's sites in the structure's order.", "The gradients are those of the magnetic state, whose order, uneven filling of the orbitals or slight distortion can give a site a gradient or an asymmetry that the structure's symmetry forbids. Where it makes a site's atoms differ, the largest is given. An NQR line leaves out the hyperfine field of that order, which would split it.", "The remaining notes are on the crystal's structure and ground state.", "Without a U, r²SCAN+rVV10 can turn an insulating oxide or halide with moments into a metal.", "r²SCAN+rVV10 can give a metal moments that are too large, or that the real one lacks, and can choose the wrong order."], "caution": "Some of these results are doubtful; see the notes after them.", "structure": {"cell": {"a": 7.478, "c": 9.201}, "sites": [["Cs", "1a", 0, 0, 0], ["Cs", "2d", "1/3", "2/3", 0.3377], ["Ag", "1b", 0, 0, 0.5], ["Ca", "2d", "1/3", "2/3", 0.8294], ["Cl", "3e", 0.5, 0, 0], ["Cl", "6i", 0.1634, 0.8366, 0.6607]], "relaxed_in": "r²SCAN+rVV10", "starting_structure": "a calculated one from the Alexandria database"}, "values": {"sites": {"Cs1": {"Vzz_1e21_V_per_m2": -0.27, "asymmetry": 0.0, "isotope": "133Cs", "quadrupole_coupling_size_MHz": 0.022, "highest_NQR_line_MHz": 0.005}, "Cs2": {"Vzz_1e21_V_per_m2": 0.34, "asymmetry": 0.0, "isotope": "133Cs", "quadrupole_coupling_size_MHz": 0.028, "highest_NQR_line_MHz": 0.006}, "Ag": {"Vzz_1e21_V_per_m2": 0.28, "asymmetry": 0.0}, "Ca": {"Vzz_1e21_V_per_m2": -0.35, "asymmetry": 0.0, "isotope": "43Ca", "quadrupole_coupling_size_MHz": 0.347, "highest_NQR_line_MHz": 0.074}, "Cl1": {"Vzz_1e21_V_per_m2": 3.24, "asymmetry": 0.08, "Vzz_axis": "towards a neighbouring Ca", "isotope": "35Cl", "quadrupole_coupling_size_MHz": 6.4, "highest_NQR_line_MHz": 3.2}, "Cl2": {"Vzz_1e21_V_per_m2": 11.1, "asymmetry": 0.0, "Vzz_axis": "along its bonds to Ag and Ca", "isotope": "35Cl", "quadrupole_coupling_size_MHz": 21.9, "highest_NQR_line_MHz": 11.0}}}, "ground_state": {"method": "r²SCAN+rVV10", "program": "dft", "energy_above_hull_meV_per_atom": 53, "magnetic_order": "ferromagnetic", "kind_of_order_is_decided_in_this_method": false}, "notes_on_the_results": {"notes": ["By Löwdin's projections, Cl1's p orbital along the axis of Vzz holds 1.80 electrons, and the two across it 1.85 each on average; Cl2's p orbital along the axis of Vzz holds 1.73 electrons, and the two across it 1.88 each on average. These counts move charge from anions to cations, so they compare only between sites with like neighbours, and to about 0.03 electron. In our tests an imbalance of under 0.2 electron followed the gradient poorly.", "At Cs1, Cs2, Ag and Ca, a coarser mesh of k-points may change the gradient by up to a quarter, or by 0.04 × 10²¹ V/m² where it is small.", "The remaining notes are on the crystal's structure and ground state.", "The magnetic order is undecided, since the lowest states are too close to rank with confidence.", "The Ag ions lie on a symmetry axis and, by a rough count from the net moment, may have their d level partly filled. Uniform strains that split it led to no clearly lower state, but no run started from a Jahn–Teller distortion that alternates from ion to ion. So r²SCAN+rVV10 could have missed a gap that needs such a distortion, or an order of the orbitals or charges.", "The ground state's Fermi level lies less than 0.1 eV below a gap of about 5.0 eV, with 1 hole between them for every 15 atoms."]}, "run_times": {"this_property": ["r²SCAN+rVV10 single point with electric field gradients, 2 runs (15 atoms, spin-polarised): 45 s (288 k-points) and 76 s (525 k-points) on 16 vCPUs (Intel Xeon).", "r²SCAN+rVV10 single point (15 atoms, 288 k-points, spin-polarised): 45 s on 16 vCPUs (Intel Xeon).", "Together these used 44 vCPU-minutes."]}}